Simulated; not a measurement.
{"material": "amorphous Ti₀.₉Y₀.₁O₁.₉₅ on 4H-SiC", "family": "amorphous insulators on GaN and silicon carbide", "design": {"channel": "4H-SiC", "host": "Ti", "guest": "Y", "share": 0.1, "nitrogen": 0}, "what": "one cell of amorphous Ti₀.₉Y₀.₁O₁.₉₅", "formula": "Ti32Y4O70", "method": "Quenched from the melt with the learned potential PET-MAD, which also gave the vibrations, and relaxed with its cell in r²SCAN (our DFT code). The gap with vibrations is from one snapshot, so its difference from the gap at rest is noisy. A gap is at Γ. It passes over one filled level for every 20 anions, and up to as many empty ones that are spread over fewer than ten atoms. Our DFT code is version 0.2.0, and VASP is version 6.6.1, in our patched build r10. PET-MAD gives forces in two ways, as the gradient of its energy and by a quicker direct prediction, which needn't agree with it. This cell was quenched with the gradient, and the glasses in the method's own check against measurements with the direct forces. The optical permittivity is from r²SCAN in VASP.", "check_against_measurements": {"summary": "Barriers for holes were compared with 18 photoemission values from three groups, mostly of simple oxides on GaN. A change of insulator within one group's values was 0.63 eV off, against 1.03 eV for predicting no change, but among the metal oxides alone it was hardly better than predicting no change. Barriers for electrons failed the same check (1.6 eV off, no better than no change), and oxynitrides, the interface's own dipole and the other properties are unchecked.", "properties": {"barrier for holes": {"bar": "missed, with an error in a change of 0.63 eV, where 0.5 was allowed and predicting no change gives 1.03", "least_change_taken_as_resolved": "0.65 eV"}}, "failed": {"barrier for electrons": "an error in a change of 1.63 eV, against a bar of 0.50 and 1.60 for predicting no change"}}, "known_limit": "Against 12 measured cases on GaN and SiC, ten of this method's conduction edges were within about 0.8 eV, as often high as low. MgO's was about 3 eV too low, and that of an oxide of Al and Ti 1.5 eV too high. So a change in the barrier for electrons between insulators was no better than predicting none.", "caveats": ["By our own rule, a cell is partly crystallised if its cations' strongest Bragg peak is over half a perfect crystal's. Glassy ones have 0.15 to 0.4 of it, and some lie between.", "The hybrid's gaps of these glasses can miss those of real films by about 2 eV either way. Silica's is 9.9 eV against a measured 8.9 (Afanas'ev and Stesmans, 2000), and MgO's barriers on GaN are 2.3 eV for holes and 0.1 for electrons, against a measured 1.2 and 2.8 (Supardan and colleagues, 2019)."], "quench_ps": 14.7, "partly_crystallised": false, "density_g_cm3": 3.422, "optical_permittivity_zz": 4.293, "gap_ev": {"r2scan": 3.533, "hse06": 4.726, "dielectric_dependent_pbe0": 5.332, "dielectric_dependent_pbe0_with_vibrations": 4.795}, "cations": {"Ti": {"anions_around": 5.188, "median_bond_angstrom": 1.916}, "Y": {"anions_around": 7.25, "median_bond_angstrom": 2.377}}, "largest_force_left_ev_angstrom": 0.03, "structure_from_learned_potential": {"lattice_angstrom": [[11.335, 0.0, 0.0], [0.0, 11.335, 0.0], [0.0, 0.0, 11.335]], "sites_fractional": [["O", 0.7764, 0.3686, 0.1058], ["Y", 0.5779, 0.9691, 0.5889], ["O", 0.1951, 0.4259, 0.0777], ["O", 0.1602, 0.2091, 0.2457], ["Ti", 0.8407, 0.0722, 0.4149], ["Ti", 0.2103, 0.3631, 0.6222], ["Ti", 0.9921, 0.4645, 0.4981], ["Ti", 0.4978, 0.3064, 0.4686], ["Ti", 0.4111, 0.1865, 0.9606], ["Ti", 0.7403, 0.4191, 0.6352], ["O", 0.117, 0.8021, 0.3957], ["O", 0.1829, 0.6134, 0.2473], ["O", 0.1612, 0.3899, 0.7709], ["O", 0.8557, 0.561, 0.9602], ["O", 0.4071, 0.1727, 0.7932], ["O", 0.1473, 0.6545, 0.9854], ["O", 0.3252, 0.5724, 0.7743], ["Ti", 0.2376, 0.5784, 0.1024], ["O", 0.4994, 0.8751, 0.4353], ["O", 0.5103, 0.6409, 0.64], ["O", 0.3158, 0.8144, 0.8007], ["O", 0.9381, 0.9592, 0.324], ["O", 0.0405, 0.3206, 0.5857], ["Ti", 0.0559, 0.0585, 0.8788], ["O", 0.6545, 0.5737, 0.3253], ["O", 0.6209, 0.4075, 0.9036], ["O", 0.0231, 0.3885, 0.3636], ["O", 0.0397, 0.133, 0.4203], ["O", 0.3234, 0.2026, 0.1081], ["O", 0.5125, 0.1564, 0.5584], ["O", 0.3221, 0.6723, 0.4496], ["O", 0.7184, 0.8804, 0.2209], ["Ti", 0.4275, 0.6848, 0.7767], ["Ti", 0.8613, 0.6193, 0.8181], ["Ti", 0.9107, 0.4333, 0.0612], ["O", 0.9653, 0.5157, 0.7256], ["O", 0.1158, 0.9795, 0.5616], ["O", 0.1735, 0.7507, 0.6325], ["O", 0.5318, 0.7652, 0.2411], ["Ti", 0.822, 0.1384, 0.7708], ["O", 0.1101, 0.9122, 0.9763], ["Ti", 0.1651, 0.2696, 0.0938], ["O", 0.2341, 0.0053, 0.3217], ["O", 0.5496, 0.3915, 0.1192], ["O", 0.4661, 0.4572, 0.3801], ["O", 0.5046, 0.6382, 0.9109], ["O", 0.8994, 0.0141, 0.8637], ["Ti", 0.023, 0.7785, 0.9951], ["Ti", 0.2806, 0.8949, 0.9454], ["O", 0.6499, 0.6442, 0.0892], ["Y", 0.1416, 0.6051, 0.7779], ["Ti", 0.0236, 0.6484, 0.2658], ["Ti", 0.0484, 0.1403, 0.5818], ["O", 0.2077, 0.1881, 0.6167], ["O", 0.3556, 0.0254, 0.9639], ["Ti", 0.0034, 0.2514, 0.2918], ["Ti", 0.3737, 0.1618, 0.6443], ["O", 0.0353, 0.7835, 0.166], ["Ti", 0.6719, 0.2953, 0.9988], ["O", 0.7772, 0.7588, 0.7933], ["O", 0.835, 0.4536, 0.5105], ["Ti", 0.1045, 0.9588, 0.3935], ["Y", 0.7158, 0.9084, 0.8889], ["O", 0.0075, 0.1723, 0.7568], ["O", 0.8707, 0.8448, 0.0327], ["O", 0.6142, 0.2964, 0.3525], ["Ti", 0.4865, 0.4691, 0.9859], ["Ti", 0.9933, 0.3517, 0.7697], ["O", 0.3407, 0.7945, 0.0518], ["O", 0.769, 0.1996, 0.9093], ["Ti", 0.8787, 0.8579, 0.2006], ["O", 0.994, 0.7233, 0.8411], ["O", 0.8489, 0.1945, 0.3182], ["Ti", 0.4994, 0.738, 0.0604], ["Ti", 0.5838, 0.4292, 0.2754], ["O", 0.6896, 0.0145, 0.4154], ["Ti", 0.6878, 0.6978, 0.2251], ["Ti", 0.1766, 0.6745, 0.487], ["Ti", 0.3311, 0.1283, 0.2645], ["O", 0.8797, 0.1015, 0.5756], ["O", 0.5577, 0.1749, 0.0066], ["O", 0.3903, 0.3564, 0.9418], ["O", 0.4696, 0.0357, 0.2456], ["Ti", 0.6582, 0.7159, 0.6765], ["O", 0.9978, 0.2986, 0.1364], ["O", 0.5709, 0.8599, 0.0051], ["Ti", 0.5694, 0.9312, 0.3064], ["O", 0.3647, 0.9862, 0.6243], ["O", 0.1762, 0.9958, 0.7865], ["O", 0.8289, 0.3065, 0.716], ["O", 0.5686, 0.8367, 0.7444], ["Ti", 0.2343, 0.9072, 0.6697], ["O", 0.6784, 0.7692, 0.535], ["O", 0.6038, 0.3779, 0.5783], ["O", 0.0146, 0.6123, 0.4297], ["O", 0.8543, 0.7137, 0.267], ["O", 0.3988, 0.5715, 0.0957], ["O", 0.1167, 0.1637, 0.9766], ["O", 0.7329, 0.561, 0.7145], ["Y", 0.5075, 0.6662, 0.4411], ["O", 0.9755, 0.3693, 0.9204], ["O", 0.3758, 0.2236, 0.3757], ["O", 0.7022, 0.0412, 0.7356], ["O", 0.1591, 0.5133, 0.5651], ["O", 0.9694, 0.5376, 0.1696], ["O", 0.3679, 0.3339, 0.5956]]}, "structure_after_r2scan": {"lattice_angstrom": [[11.482, -0.039, -0.185], [-0.039, 11.147, -0.196], [-0.185, -0.196, 11.408]], "sites_fractional": [["O", 0.7818, 0.3709, 0.1043], ["Y", 0.5774, 0.9696, 0.5898], ["O", 0.1944, 0.4259, 0.0792], ["O", 0.1592, 0.1955, 0.2382], ["Ti", 0.8375, 0.0659, 0.4098], ["Ti", 0.2148, 0.3695, 0.6303], ["Ti", 0.9934, 0.4593, 0.4915], ["Ti", 0.4935, 0.3056, 0.475], ["Ti", 0.4126, 0.1881, 0.9647], ["Ti", 0.7467, 0.4196, 0.6314], ["O", 0.1136, 0.7961, 0.3929], ["O", 0.1875, 0.6198, 0.2485], ["O", 0.1601, 0.3972, 0.7758], ["O", 0.8647, 0.5672, 0.9645], ["O", 0.4157, 0.1778, 0.7966], ["O", 0.1505, 0.6608, 0.985], ["O", 0.3184, 0.564, 0.7477], ["Ti", 0.2369, 0.581, 0.1035], ["O", 0.4989, 0.8761, 0.4311], ["O", 0.5123, 0.6387, 0.6405], ["O", 0.3108, 0.8051, 0.7972], ["O", 0.9373, 0.9535, 0.3249], ["O", 0.0432, 0.3209, 0.5869], ["Ti", 0.0574, 0.0594, 0.8728], ["O", 0.6498, 0.5756, 0.3304], ["O", 0.6185, 0.4092, 0.9121], ["O", 0.0257, 0.3777, 0.3599], ["O", 0.0506, 0.1336, 0.417], ["O", 0.3258, 0.2029, 0.1113], ["O", 0.5075, 0.1571, 0.5598], ["O", 0.3214, 0.6832, 0.4708], ["O", 0.7181, 0.8774, 0.2256], ["Ti", 0.4219, 0.6753, 0.7702], ["Ti", 0.8622, 0.6236, 0.8235], ["Ti", 0.9156, 0.4297, 0.0583], ["O", 0.9659, 0.5192, 0.7316], ["O", 0.1226, 0.9809, 0.5555], ["O", 0.1571, 0.7524, 0.6318], ["O", 0.5317, 0.7663, 0.2361], ["Ti", 0.8249, 0.1422, 0.7741], ["O", 0.1139, 0.9185, 0.9779], ["Ti", 0.1683, 0.2669, 0.094], ["O", 0.2358, 0.9972, 0.3207], ["O", 0.5515, 0.39, 0.1251], ["O", 0.4617, 0.4598, 0.3851], ["O", 0.491, 0.6341, 0.9096], ["O", 0.9018, 0.0194, 0.8663], ["Ti", 0.0242, 0.7858, 0.9983], ["Ti", 0.2787, 0.8931, 0.9412], ["O", 0.6374, 0.6319, 0.0896], ["Y", 0.1401, 0.6138, 0.7794], ["Ti", 0.0294, 0.6511, 0.2654], ["Ti", 0.0513, 0.1425, 0.5763], ["O", 0.2104, 0.1931, 0.6271], ["O", 0.3537, 0.0268, 0.9549], ["Ti", 0.004, 0.2395, 0.2819], ["Ti", 0.3744, 0.1634, 0.6496], ["O", 0.0332, 0.7865, 0.1663], ["Ti", 0.6705, 0.2959, 0.0028], ["O", 0.7732, 0.7628, 0.8057], ["O", 0.8384, 0.4478, 0.5082], ["Ti", 0.1069, 0.9572, 0.3891], ["Y", 0.713, 0.921, 0.8924], ["O", 0.0079, 0.1707, 0.7522], ["O", 0.8721, 0.8549, 0.0328], ["O", 0.6072, 0.2941, 0.3594], ["Ti", 0.4879, 0.4718, 0.9943], ["Ti", 0.9967, 0.354, 0.7679], ["O", 0.3448, 0.8031, 0.0505], ["O", 0.7635, 0.1995, 0.9091], ["Ti", 0.8734, 0.8535, 0.1968], ["O", 0.9923, 0.7321, 0.8436], ["O", 0.8527, 0.1855, 0.3103], ["Ti", 0.4983, 0.742, 0.0596], ["Ti", 0.5761, 0.4268, 0.284], ["O", 0.686, 0.0163, 0.4175], ["Ti", 0.6842, 0.6915, 0.2247], ["Ti", 0.1739, 0.6726, 0.4891], ["Ti", 0.3278, 0.1235, 0.2626], ["O", 0.8874, 0.0987, 0.5636], ["O", 0.5585, 0.1703, 0.0106], ["O", 0.3886, 0.3588, 0.9483], ["O", 0.4666, 0.0334, 0.2443], ["Ti", 0.6557, 0.7197, 0.6842], ["O", 0.0001, 0.2907, 0.1299], ["O", 0.5774, 0.8594, 0.0075], ["Ti", 0.5682, 0.9321, 0.3062], ["O", 0.3647, 0.9853, 0.629], ["O", 0.1725, 0.9894, 0.7832], ["O", 0.8309, 0.3064, 0.7145], ["O", 0.57, 0.8444, 0.7491], ["Ti", 0.2329, 0.9056, 0.6655], ["O", 0.6732, 0.775, 0.5453], ["O", 0.6066, 0.3796, 0.5807], ["O", 0.0131, 0.6069, 0.4232], ["O", 0.8518, 0.7031, 0.2509], ["O", 0.3955, 0.5751, 0.0991], ["O", 0.1275, 0.1695, 0.9657], ["O", 0.7361, 0.563, 0.7144], ["Y", 0.5039, 0.6696, 0.4437], ["O", 0.9736, 0.3643, 0.9174], ["O", 0.3722, 0.2235, 0.3753], ["O", 0.7096, 0.0421, 0.7282], ["O", 0.1542, 0.5124, 0.5626], ["O", 0.9848, 0.5314, 0.1676], ["O", 0.3683, 0.337, 0.5974]]}, "run_times": ["r²SCAN and HSE06 on the channel's crystal in our DFT code (8 atoms): 8 s on 16 vCPUs (Intel Xeon).", "melt and quench of the insulator on the channel with PET-MAD, 10 runs (286 atoms): 835 to 1,881 s each on 16 vCPUs (AMD EPYC, Intel Xeon).", "r²SCAN relaxation of the stack in our DFT code, 10 runs (382 atoms): 216 to 406 s each on 16 vCPUs (AMD EPYC, Intel Xeon).", "melt, quench and vibrations of the glass with PET-MAD, on its energy's gradient, 6 runs (106 atoms): 2,043 to 2,252 s each on 4 vCPUs (Intel Xeon).", "r²SCAN relaxation of the glass in our DFT code, 6 runs (106 atoms): 168 to 491 s each on 16 vCPUs (AMD EPYC, Intel Xeon).", "levels of the glass in our DFT code, once with HSE06 and twice with dielectric-dependent PBE0, 6 runs (106 atoms): 276 to 435 s each on 16 vCPUs (AMD EPYC)."]}